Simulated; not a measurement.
{"title": "Diffusion of Rh through NbAl₃, by Al vacancies", "series": ["Guests in NbAl₃, on the Al site", "Rh in intermetallic compounds, on a host atom's site"], "method": "Plane-wave PAW DFT in our DFT code, in a neutral periodic cell of the ideal crystal, of fixed size, at 0 K, with no zero-point energy or spin–orbit coupling. The learned potential PET-OMat-S 1.0 proposed starting structures, and gives none of the values. r²SCAN relaxed them with quicker settings: a 2×2×2 k-mesh, a smearing of 0.2 eV, coarser grids, larger cores for a host's late metals, and plane waves that fade out around 390 eV. r²SCAN's energies are single points at those structures, on a 6×6×5 mesh (interpolated from a coarser one) with that cutoff at 450 eV and a search for lower electronic and magnetic states, and are extrapolated from a smearing of 0.1 eV to none. PBEsol, RPBE and optB86b-vdW gave single points on the coarse mesh, with spin only where r²SCAN has moments and with those structures stretched to each one's own lattice, and take r²SCAN's correction for the mesh.", "search": "The potential found 24 forms and tried 100 paths between them. r²SCAN then made 18 relaxations, screened the saddles that could matter by single points, and made 10 climbing-image elastic bands, from bent starts. No saddle's vibrations were calculated. The search allows one vacancy, within 5.2 Å of the guest, and at most one host atom on a wrong site, so it leaves out clusters of vacancies. This is diffusion through the perfect lattice, while in a real film grain boundaries are often much faster.", "definitions": "The migration barrier is the highest saddle of the lowest path found on which the guest can travel without end, over the defect's lowest form. The pair has to travel as a whole, so the vacancy must also get round the guest, or leave it and come back. A binding energy is positive where the two attract. The activation energies are the highest saddle over the lone guest on its site, with and without the cost of making the vacancy, and hold at low temperature while few guests are paired. But where a vacancy costs less than the binding energy, most guests on these sites are paired in equilibrium, so the one with equilibrium vacancies counts from the pair, and equals the migration barrier. Clusters aren't allowed for. A guest that prefers another sort of site has to pay that difference too. A removed host atom goes to a reservoir at either of two limits. Each is where the host meets that pure element (body-centred cubic Nb; face-centred cubic Al) or, if that comes first, where the other element's vacancies cost nothing. Each method has its own limits, which are named as in r²SCAN. These are outer bounds, which ignore antisites, the host's other compounds and any that the guest would form. A relaxation volume is by how much the defect would swell the crystal at a fixed shape (which the bulk modulus also assumes), and directions are on the conventional cell's three axes.", "known_errors": "Against measurements, the main method's activation energies with equilibrium vacancies, taken at a pure element's chemical potential or midway between the two and not at these records' narrower limits, were 51% off on average (2.25 eV, and at worst 101% too high, for Mo in MoSi₂) for 10 cases in TiC, ZrC, NbC, NiAl, MoSi₂, TiSi₂, CoSi₂ and TiN, and 9 were too high. That misses our mark for the values. The other functionals erred alike. The cell's size and the search's limits explain a part. The rest, which wasn't tested, is probably that real samples are off stoichiometry, and diffuse by clusters of defects or along boundaries. So diffusion in a real film may be many decades faster. The barrier wasn't checked apart from the other terms. In tests, a final mesh 1.6 times as dense moved 9 barriers by 0.01 eV on average (0.4% of their size, and 0.03 eV at most), and 21 vacancies' formation energies by 0.03 eV on average (1.4% of their size, and 0.13 eV at most). Cells of twice the size moved 14 barriers by 0.09 eV on average (3.0% of their size, and 0.39 eV at most), and 12 vacancies' formation energies by 0.07 eV on average (2.3% of their size, and 0.29 eV at most). VASP in our DFT code's place moved 7 barriers by 0.01 eV on average (0.3% of their size, and 0.02 eV at most), and 4 vacancies' formation energies by 0.01 eV on average (0.3% of their size, and 0.02 eV at most). The search can miss a lower path or form. Of 53 routes that a test searched again, twice as hard and with other potentials, 4 ended with a saddle or a resting form over 0.1 eV lower, and 2 with one that much higher, by up to 23% of the barrier. Binding energies are less sure in proportion. The denser mesh moved 7 of them by 0.03 eV on average (9% of their size, and 0.06 eV at most), and the larger cells moved 10 by 0.04 eV (10%, and 0.14 eV at most).", "host": {"name": "NbAl₃", "structure": "TiAl₃ type", "space_group": "I4/mmm (139)", "r²SCAN lattice constants, Å": [3.835, 3.835, 8.579], "r²SCAN bulk modulus, GPa": 136, "supercell": "108 sites, at least 11.5 Å from their images", "formation energy, eV per atom": {"r²SCAN": -0.48, "PBEsol": -0.42, "RPBE": -0.42, "optB86b-vdW": -0.42}, "r²SCAN mean Bader charges, e": {"Nb": -0.58, "Al": 0.19}, "r²SCAN chemical potentials, in eV from the pure elements'": {"Nb-rich": {"Nb": 0.0, "Al": -0.64}, "Al-rich": {"Nb": -1.93, "Al": 0.0}}}, "values": {"migration barrier, eV": {"r²SCAN": 1.69, "PBEsol": 1.73, "RPBE": 1.65, "optB86b-vdW": 1.66}, "vacancy's formation energy, eV": {"against pure Al": {"r²SCAN": 2.42, "PBEsol": 2.29, "RPBE": 2.06, "optB86b-vdW": 2.18}, "Nb-rich": {"r²SCAN": 1.78, "PBEsol": 1.73, "RPBE": 1.5, "optB86b-vdW": 1.62}, "Al-rich": {"r²SCAN": 2.42, "PBEsol": 2.29, "RPBE": 2.06, "optB86b-vdW": 2.18}}, "activation energy with equilibrium vacancies, eV": {"Nb-rich": {"r²SCAN": 3.69, "PBEsol": 3.7, "RPBE": 3.39, "optB86b-vdW": 3.52}, "Al-rich": {"r²SCAN": 4.33, "PBEsol": 4.26, "RPBE": 3.95, "optB86b-vdW": 4.08}}, "binding energy of the lowest pair, eV": {"r²SCAN": -0.22, "PBEsol": -0.24, "RPBE": -0.24, "optB86b-vdW": -0.24}, "activation energy at a fixed concentration of vacancies, eV": {"r²SCAN": 1.91, "PBEsol": 1.97, "RPBE": 1.89, "optB86b-vdW": 1.9}, "the path's highest hop that moves the guest": {"in which": "the guest moves 2.82 Å", "its top over the lowest pair, eV": {"r²SCAN": 1.69, "PBEsol": 1.73, "RPBE": 1.65, "optB86b-vdW": 1.66}}, "directions": "That barrier is for travel within the (0 0 1) plane or any equivalent. A vacancy that goes further than 5.2 Å from the guest wasn't tried, and might open more directions at that barrier.", "migration barrier in all three dimensions (an upper bound), eV": {"r²SCAN": 1.86, "PBEsol": 1.9, "RPBE": 1.76, "optB86b-vdW": 1.76}, "agreement": "r²SCAN, PBEsol, RPBE and optB86b-vdW put the migration barrier from 1.65 to 1.73 eV, a spread of 5% of r²SCAN's value."}, "rates": {"about": "Each is log₁₀ of a rate in s⁻¹, as ν exp(−E/kT) with that functional's energy. ν is 2.5 THz, the frequency in a sine-shaped well of the limiting hop's r²SCAN height, length and mass. That leaves out the entropy and the number of equivalent hops, which can add two or more decades, and an error of 0.1 eV is 0.75 decades at 400 °C.", "one pair's passages over the highest saddle": {"100 °C": {"r²SCAN": -10.4, "PBEsol": -10.9, "RPBE": -9.9, "optB86b-vdW": -10.0}, "400 °C": {"r²SCAN": -0.2, "PBEsol": -0.5, "RPBE": 0.0, "optB86b-vdW": -0.0}, "800 °C": {"r²SCAN": 4.5, "PBEsol": 4.3, "RPBE": 4.6, "optB86b-vdW": 4.6}}}, "the lowest form, in r²SCAN": {"form": "The guest is on a site of Al, 0.01 Å from its centre. Empty site: Al (4.8 Å from the guest).", "guest's nearest atoms' distances, Å": {"Al": [2.62, 2.62, 2.63, 2.65, 2.7, 2.73, 2.73, 2.73], "Nb": [2.9, 2.94, 2.94, 2.95]}, "guest's Bader charge, e": -2.57, "guest's Bader volume, Å³": 24.5, "guest's moment, μB": 0.0, "relaxation volume, Å³": -1.9, "atoms around the guest (x y z from it, Å)": "Al 1.85 1.86 -0.01; Al -1.86 1.86 0.00; Al 1.86 -1.86 0.00; Al -1.87 -1.87 0.03; Al 0.00 -1.85 -1.97; Al 0.00 1.85 -2.01; Al 1.85 0.01 2.01; Al -1.85 -0.02 2.01; Nb 0.02 -1.93 2.16; Nb -1.97 0.00 -2.18; Nb -0.01 1.97 2.18; Nb 1.97 0.00 -2.19"}, "the highest saddle, in r²SCAN": {"on a hop in which": "the guest moves 2.82 Å", "guest's nearest atoms' distances, Å": {"Al": [2.54, 2.55, 2.86, 2.86, 2.9, 2.9], "Nb": [2.67, 2.7]}, "guest's Bader charge, e": -1.57, "guest's Bader volume, Å³": 24.8, "guest's moment, μB": 0.0, "relaxation volume, Å³": -3.5, "atoms around the guest (x y z from it, Å)": "Al 0.91 -0.91 -2.19; Al -0.95 0.94 2.18; Nb 1.00 -1.00 2.27; Nb -1.03 1.03 -2.28; Al 2.73 -0.85 0.00; Al 0.85 -2.73 0.00; Al -0.88 2.76 -0.01; Al -2.76 0.88 -0.01"}, "path": {"about": "Energies here are r²SCAN's with the quicker settings, over form A, which is the lowest with the final ones. These hops can be repeated without end, and each round advances the guest by 1.92 Å along [1 0 0] on average.", "forms": {"A": {"energy, eV": 0.0, "form": "The guest is on a site of Al, 0.01 Å from its centre. Empty site: Al (4.8 Å from the guest)."}, "B": {"energy, eV": 0.31, "form": "The guest is on a site of Al, 0.14 Å from its centre. Empty site: Al (3.7 Å from the guest)."}, "C": {"energy, eV": 0.65, "form": "The guest is on a site of Al, 0.06 Å from its centre. Empty site: Al (2.8 Å from the guest)."}}, "hops": [{"from": "A", "to": "B", "in which": "an atom of Al moves 2.74 Å", "top, eV": 1.27}, {"from": "B", "to": "C", "in which": "an atom of Al moves 2.63 Å", "top, eV": 1.24}, {"from": "C", "to": "C", "in which": "the guest moves 2.82 Å", "top, eV": 1.68}, {"from": "C", "to": "B", "in which": "an atom of Al moves 2.63 Å", "top, eV": 1.24}, {"from": "B", "to": "A", "in which": "an atom of Al moves 2.74 Å", "top, eV": 1.27}]}, "run_times": ["r²SCAN relaxation of the perfect supercell, in our DFT code (108 atoms): 38 s on 16 vCPUs (AMD EPYC).", "r²SCAN single points at the full cutoff, on the fine mesh with a search for lower electronic states, and on the coarse mesh, in our DFT code, 8 runs (107 to 108 atoms): 23 to 39 s each on one H100.", "single points in PBEsol, RPBE, optB86b-vdW, in our DFT code, 4 runs (107 to 108 atoms): 12 to 22 s each on one H100.", "relaxations of a reference crystal or molecule in each functional, in our DFT code, 8 runs (1 to 4 atoms): 4 to 59 s each on 8 vCPUs (AMD EPYC, AMD EPYC 9755).", "a search for forms and paths with the learned potential PET-OMat-S 1.0, which only proposes structures (107 atoms): 453 s on 8 vCPUs (Intel Xeon).", "a stretch of the search for the lowest path, which is many r²SCAN relaxations and elastic bands, in our DFT code (107 atoms): 133 s on one H100.", "a search for single sites' forms with the learned potential PET-OMat-S 1.0, which only proposes structures, 2 runs (107 to 108 atoms): 114 to 276 s each on 4 vCPUs (AMD EPYC).", "r²SCAN relaxations of one site, in our DFT code, 2 runs (107 to 108 atoms): 128 to 359 s each on 8 vCPUs (AMD EPYC, AMD EPYC 9755)."]}